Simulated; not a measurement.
{"formula": "TlAlSe2", "space_group": "I4/mcm", "property": "phonon spectrum", "method": {"name": "harmonic phonons by finite displacements in r²SCAN+rVV10", "program": "The DFT code for the forces and phonopy 4.13 for the interpolation, with our own scripts for the force constants and sums", "known_error": "In our tests of r²SCAN on insulators without moments, the highest optical frequency at Γ, without any longitudinal shift, was typically 1.3% from the measured one (91 crystals) and the entropy at 298 K 1.2% (62), with nine in ten within about 6 and 4%, but one soft polar mode was 30% too low."}, "notes": ["The force constants are from frozen waves at 4 distinct wavevectors, on a superlattice that is at least 12 Å across.", "The LO–TO splitting is from Born charges and ε∞ found by perturbation theory with r²SCAN.", "The sums over the modes are given whether or not the crystal survives to each temperature, and leave out anharmonicity and thermal expansion.", "An instability between the calculated wavevectors could be missed, as could a weak one to a uniform strain.", "The Debye temperature is that of a Debye spectrum with the same mean frequency, and can lie far from the usual one, which rests on the sound waves.", "The dispersion's lines are in the reciprocal axes of the conventional cell, and run from Γ up to the wave that doubles the primitive cell. A point with * is interpolated, which is least sure for the lowest branches, and can make a real mode imaginary. At ζ = 0 the longitudinal modes have their shift for that direction.", "Wavevectors q are in the reciprocal axes of the conventional cell. After ≡ comes the shortest equivalent one.", "The vibrations are calculated without spin–orbit coupling, which can shift them with such heavy atoms.", "The remaining notes are on the crystal's structure and ground state.", "The measured crystal that matches it was made under high pressure, and may be only metastable at normal pressure.", "Without spin–orbit coupling, a narrow gap in r²SCAN+rVV10 of a compound of Sb, Te, Hg or Tl can be too wide as well as too narrow.", "With spin–orbit coupling a gap in r²SCAN+rVV10 is usually too narrow, so it needn't be nearer the real one than the gap without."], "caution": "Some of these results are doubtful; see the notes after them.", "values": {"has_imaginary_modes": null, "highest_frequency_cm-1": 413, "optical_frequencies_at_gamma_cm-1": [11, 11, 23, 57, 57, 64, 100, 106, 111, 111, 119, 119, 170, 175, 208, 288, 288, 326, 352, 352, 407], "frequencies_at_zone_boundary_cm-1": {"q = (0, 0, 1) ≡ (1, 0, 0)": [4, 4, 16, 36, 36, 65, 73, 73, 81, 94, 103, 103, 115, 116, 116, 171, 183, 206, 288, 288, 328, 369, 369, 413], "q = (1/2, 1/2, 0)": [12, 14, 15, 30, 50, 55, 62, 73, 83, 90, 98, 104, 118, 120, 123, 170, 176, 207, 287, 289, 327, 351, 377, 412], "q = (1/2, 0, 1/2)": [25, 25, 32, 32, 65, 65, 75, 75, 84, 84, 94, 94, 114, 114, 132, 132, 200, 200, 293, 293, 360, 360, 381, 381]}, "dispersion_cm-1": {"(ζ, 0, 0)": {"ζ = 0": [0, 0, 0, 11, 11, 23, 57, 64, 79, 100, 106, 111, 111, 119, 127, 170, 175, 208, 288, 288, 326, 352, 371, 407], "ζ = 1/4*": [2, 11, 16, 17, 28, 29, 60, 68, 75, 99, 106, 110, 113, 118, 126, 170, 175, 208, 287, 289, 326, 355, 370, 408], "ζ = 1/2*": [3, 10, 18, 29, 46, 47, 66, 67, 77, 95, 106, 107, 112, 117, 124, 170, 177, 207, 286, 290, 327, 362, 369, 411], "ζ = 3/4*": [3, 7, 17, 35, 43, 60, 70, 71, 81, 93, 104, 107, 110, 116, 120, 171, 181, 206, 287, 289, 328, 367, 369, 413], "ζ = 1": [4, 4, 16, 36, 36, 65, 73, 73, 81, 94, 103, 103, 115, 116, 116, 171, 183, 206, 288, 288, 328, 369, 369, 413]}, "(ζ, ζ, 0)": {"ζ = 0": [0, 0, 0, 11, 11, 23, 57, 64, 79, 100, 106, 111, 111, 119, 127, 170, 175, 208, 288, 288, 326, 352, 371, 407], "ζ = 1/8*": [3, 11, 12, 14, 21, 26, 56, 66, 79, 99, 104, 110, 112, 120, 126, 170, 175, 208, 288, 288, 326, 352, 372, 408], "ζ = 1/4*": [6, 12, 17, 21, 36, 40, 56, 72, 78, 97, 101, 108, 115, 122, 123, 170, 175, 207, 288, 289, 326, 352, 374, 410], "ζ = 3/8*": [10, 13, 16, 28, 46, 55, 55, 75, 79, 93, 99, 105, 117, 121, 123, 170, 175, 207, 288, 289, 327, 351, 376, 411], "ζ = 1/2": [12, 14, 15, 30, 50, 55, 62, 73, 83, 90, 98, 104, 118, 120, 123, 170, 176, 207, 287, 289, 327, 351, 377, 412]}, "(0, 0, ζ)": {"ζ = 0": [0, 0, 0, 11, 11, 48, 57, 57, 64, 100, 106, 111, 111, 119, 119, 170, 175, 208, 288, 288, 352, 352, 378, 407], "ζ = 1/4*": [7, 7, 23, 23, 44, 61, 61, 68, 75, 95, 99, 99, 104, 124, 124, 144, 192, 206, 291, 291, 355, 355, 381, 398], "ζ = 1/2*": [13, 13, 31, 31, 65, 71, 73, 73, 84, 84, 95, 98, 110, 122, 126, 126, 199, 202, 293, 293, 360, 360, 373, 393], "ζ = 3/4*": [10, 10, 35, 35, 39, 72, 72, 80, 87, 88, 93, 93, 108, 123, 123, 155, 191, 205, 291, 291, 343, 366, 366, 407], "ζ = 1": [4, 4, 16, 36, 36, 65, 73, 73, 81, 94, 103, 103, 115, 116, 116, 171, 183, 206, 288, 288, 328, 369, 369, 413]}}, "density_of_states": {"bin_width_cm-1": 25, "percent_of_modes": [9, 10, 13, 15, 9, 7, 2, 4, 4, 0, 0, 8, 0, 2, 9, 3, 2]}, "mean_frequency_cm-1": 153, "mean_frequency_by_element_cm-1": {"Tl": 41, "Al": 303, "Se": 134}, "debye_temperature_of_the_mean_frequency_K": 293, "widest_gap_cm-1": 78, "branch_groups": [{"branches": 18, "range_cm-1": [0, 208], "kinetic_energy_percent": {"Se": 61, "Tl": 33}}, {"branches": 2, "range_cm-1": [286, 293], "kinetic_energy_percent": {"Al": 82, "Se": 18}}, {"branches": 4, "range_cm-1": [326, 413], "kinetic_energy_percent": {"Al": 84, "Se": 16}}], "zero_point_energy_meV_per_atom": 28.4, "vibrational_free_energy_meV_per_atom": {"50 K": 26, "100 K": 18, "200 K": -11, "298 K": -50, "600 K": -213, "1000 K": -488}, "vibrational_entropy_J_per_K_mol_atoms": {"50 K": 10.4, "100 K": 20.3, "200 K": 33.8, "298 K": 42.8, "600 K": 59.6, "1000 K": 72.2}, "isochoric_heat_capacity_J_per_K_mol_atoms": {"50 K": 11.4, "100 K": 17.0, "200 K": 21.7, "298 K": 23.3, "600 K": 24.5, "1000 K": 24.8}, "isochoric_specific_heat_at_298_K_J_per_g_K": 0.239, "mean_on_site_force_constant_N_per_m": {"Tl": 30, "Al": 162, "Se": 111}, "rms_displacement_along_one_axis_at_298_K_Å": null, "rms_displacement_along_one_axis_at_0_K_Å": null, "rms_displacement_by_axis_at_298_K_Å": null}, "structure": {"cell": {"a": 8.073, "c": 6.348}, "sites": [["Tl", "4a", 0, 0, 0.25], ["Al", "4b", 0, 0.5, 0.25], ["Se", "8h", 0.1593, 0.6593, 0]], "relaxed_in": "r²SCAN+rVV10", "starting_structure": "a calculated one from the Materials Project"}, "ground_state": {"method": "r²SCAN+rVV10", "program": "dft", "energy_above_hull_meV_per_atom": 0, "magnetic_order": "none"}, "notes_on_the_results": {"notes": ["The mode of 4 cm⁻¹ at the zone-boundary point q = (0, 0, 1) ≡ (1, 0, 0) is within the calculation's noise of zero, and so might be imaginary.", "The optical frequencies at Γ are without the shift of the longitudinal modes, which takes none above the highest.", "The zone's boundary is listed only where a wave doubles the cell. The softest mode there has 99% of its kinetic energy on Tl, and moves the atoms mostly perpendicular to c. Tl moves furthest.", "A mode at Γ or on the zone's boundary is too soft, beside the calculation's noise, to be sure of its frequency or that it's real, so the displacements are unsettled and may be far off, and the sums at 50 to 200 K are less sure than the rest."]}, "run_times": {"this_property": ["r²SCAN+rVV10 single point (8 atoms, 256 k-points): 22 s on 4 vCPUs (AMD EPYC).", "r²SCAN+rVV10 single point, 19 runs: from 15 s (8 atoms, 256 k-points) to 39 s (16 atoms, 128 k-points) on 16 vCPUs (AMD EPYC), summing to 8.4 min.", "r²SCAN DFPT permittivity and Born charges with their ground state (8 atoms, 5×5×5 k-mesh, 8×8×8 k-mesh for the density and further k-points of its own for the field's response): 75 s on 16 vCPUs (AMD EPYC).", "phonopy, phonon spectrum and thermal properties from given force constants (8 atoms): 2 s on 4 vCPUs (Intel Xeon).", "phonopy, phonon density of states from given force constants (8 atoms): 1 s on 4 vCPUs (Intel Xeon).", "phonopy, phonon dispersion from given force constants (8 atoms): 1 s on 4 vCPUs (Intel Xeon).", "Together these used 2.6 vCPU-hours."]}}